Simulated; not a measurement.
{"formula": "Ta3Ru2Pt", "space_group": "Cmmm", "property": "Bader charges", "method": {"name": "r²SCAN, with Bader's analysis of the density", "program": "our DFT code", "known_error": "In our tests on over 100 crystals, our DFT code's and VASP's mean charges of an element differed by 0.01 e in the median, and by about 0.3 e at most, in perchlorates, where our DFT code's match a calculation with all the electrons."}, "notes": ["Sites are numbered by element in the order of the structure's list, and are given only where an element's atoms differ by 0.05 e or more.", "A Bader charge is not an oxidation state: in a salt it's usually smaller, and in an alloy it also counts how the atoms share the space.", "Our own script averages the atoms' charges, and gives any maximum of the density on a bond between two like atoms of a non-metal or metalloid to those atoms.", "Electrons between the atoms, as in an electride, count as an atom's unless the density has a maximum there.", "The values leave out spin–orbit coupling."], "structure": {"cell": {"a": 4.147, "b": 12.46, "c": 7.402}, "sites": [["Ta", "4k", 0, 0, 0.2418], ["Ta", "8n", 0, 0.3345, 0.2366], ["Ru", "2b", 0.5, 0, 0], ["Ru", "2c", 0.5, 0, 0.5], ["Ru", "4i", 0, 0.1668, 0], ["Pt", "4j", 0, 0.1681, 0.5]], "relaxed_in": "r²SCAN", "starting_structure": "a calculated one from the Alexandria database"}, "values": {"mean_charges_e": {"Ta": 1.18, "Ru": -1.08, "Pt": -1.38}, "charges_of_unlike_sites_e": {"Ru1": -1.14, "Ru2": -0.82, "Ru3": -1.18}, "mean_basin_volumes_Å3": {"Ta": 13.5, "Ru": 17.5, "Pt": 20.0}}, "ground_state": {"method": "r²SCAN", "program": "our DFT code", "energy_above_hull_meV_per_atom": 97, "magnetic_order": "none"}, "run_times": {"this_property": ["Our DFT code, r²SCAN single point with Bader charges (12 atoms, 480 k-points): 46 s on 16 vCPUs (Intel Xeon)."]}}